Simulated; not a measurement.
{"formula": "FrFe2Te3", "space_group": "Cmcm", "property": "magnetic ordering temperature, exchange couplings and magnons", "method": {"name": "r²SCAN linear response, with a classical Monte Carlo", "program": "The DFT code and UppASD 6.0.2", "known_error": "On insulators it came within a fifth of the measured ordering temperature for 10 of 16 in our first test, but within a quarter for only 3 of 11 in a second, where it gave 0.5 to 5 times the measured one."}, "notes": ["The spins are turned slightly, with all the electrons free to relax, and the energy is mapped on E = −Σ J e·e over pairs of unit vectors, so a positive J favours parallel spins.", "The response is on a k-mesh of 32 points, with 252 empty bands and a smearing of 0.05 eV.", "The Curie–Weiss temperature is much rougher than an ordering temperature, and can have the wrong sign where couplings compete.", "A coupling's neighbours are the number of such pairs that an atom of its first site has, on average.", "With the same couplings, quantum spins S would have mean-field and Curie–Weiss temperatures (S + 1)/S times as large as these classical ones.", "For Cr, Mn, Fe and Ni, r²SCAN's couplings are about 1.1 to 1.7 times too strong (judging by Alaei et al., arXiv:2504.15764). Classical spins order too low, which partly hides that in the temperature.", "The values leave out spin–orbit coupling.", "The remaining notes are on the crystal's structure and ground state.", "Nearly all the compounds of Fr from which the hull is built are copies of like elements' compounds, so a missing competing phase is likelier than usual.", "r²SCAN's large moments can open a gap in a chalcogenide or pnictide of Fe, Co or Ni that is really a metal, as FeSe is, though a real gap may also be over twice as wide.", "r²SCAN+rVV10 can choose the wrong magnetic order, or give one to a crystal that really has none."], "caution": "Some of these results are doubtful; see the notes after them.", "structure": {"cell": {"a": 10.445, "b": 12.636, "c": 6.082}, "sites": [["Fr", "4c", 0, 0.1534, 0.25], ["Fe", "8e", 0.37, 0, 0], ["Te", "4c", 0, 0.63, 0.25], ["Te", "8g", 0.2344, 0.8832, 0.25]], "relaxed_in": "r²SCAN+rVV10", "starting_structure": "a guess, made by putting other elements into another crystal's structure, with its cell estimated from like compounds, by learned potentials and a fit to DFT's volumes"}, "values": {"neel_temperature_K": null, "mean_field_temperature_K": 1540, "curie_weiss_temperature_K": -864, "model_keeps_the_order": true, "magnon_bandwidth_meV": 258, "fastest_magnon_speed_km_per_s": 75, "mean_spins_with_what_they_induce_μB": {"Fe": 3.72}, "chief_couplings": [{"pair": "Fe–Fe", "distance_Å": 2.72, "neighbours": 1, "spins": "parallel", "J_meV": 94.1}, {"pair": "Fe–Fe", "distance_Å": 3.04, "neighbours": 2, "spins": "opposed", "J_meV": -132.3}, {"pair": "Fe–Fe", "distance_Å": 4.08, "neighbours": 2, "spins": "opposed", "J_meV": -20.4}, {"pair": "Fe–Fe", "distance_Å": 6.08, "neighbours": 2, "spins": "parallel", "J_meV": -4.6}, {"pair": "Fe–Fe", "distance_Å": 8.74, "neighbours": 4, "spins": "half opposed", "J_meV": -0.6}, {"pair": "Fe–Fe", "distance_Å": 8.74, "neighbours": 4, "spins": "half opposed", "J_meV": 0.1}]}, "ground_state": {"method": "r²SCAN+rVV10", "program": "dft", "energy_above_hull_meV_per_atom": 0, "magnetic_order": "antiferromagnetic"}, "notes_on_the_results": {"notes": ["In this calculation it is an insulator.", "All of one atom's couplings add up to: Fe +398 meV. In such a sum each counts as positive where it favours this order. The model fades them out between 7 and 14 Å, and each sum is of the faded ones, though the chief couplings are given whole. In the model, parallel spins lie 311 meV per spin above this order, with the structure held.", "This order isn't quite stable in the model, but cooling it in UppASD finds nothing that is lower by a thousandth of its energy.", "In a classical Monte Carlo (UppASD) it orders at 141 K, against 1540 K in mean field. Its couplings of over a twentieth of the strongest join the spins only into chains. The Monte Carlo's figure then rests on what little holds the order together, and on the shape of the sample that was simulated, so it isn't given as a value. Whether and where the real crystal orders would also depend on quantum fluctuations and on the anisotropy, which is left out.", "The magnons are from linear spin-wave theory without anisotropy. The long waves' speed in the slowest direction couldn't be settled."]}, "run_times": {"this_property": ["r²SCAN single point (24 atoms, 24 k-points, spin-polarised, light settings): 47 s on 16 vCPUs (Intel Xeon).", "r²SCAN single point with exchange couplings (24 atoms, 32 k-points, spin-polarised): 28 min on 16 vCPUs (Intel Xeon).", "UppASD, classical Heisenberg Monte Carlo temperature scan with the model's ground state and spin waves (8 spins and 452 couplings per cell, supercells of some thousands of spins): 65 s on 16 vCPUs (AMD EPYC).", "Together these used 7.9 vCPU-hours."]}}